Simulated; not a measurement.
{"formula": "La4Mg3Sn", "space_group": "R-3m", "property": "Mössbauer parameters", "of": {"nucleus": "119Sn"}, "method": {"name": "r²SCAN", "program": "dft", "known_error": "In our tests its isomer shifts missed 27 measured ones by 0.12 mm/s on average, and its splittings were typically a quarter off, and too large for tin(II)."}, "notes": ["The parameters are for atoms at rest. Velocities are for the γ ray of 23.87 keV. The splitting has the sign of eQVzz, for the excited level's tabulated quadrupole moment Q of −132 mb (Stone, IAEA, INDC(NDS)-0833, 2021).", "The isomer shift is against CaSnO₃ or SnO₂, from the density at the nucleus by a straight line that is fitted to the measured shifts of 27 sites. How well it ranks similar crystals hasn't been tested.", "Spin–orbit coupling is left out, which can move the gradients at and beside Sn. In our tests it moved some heavy elements' by next to nothing, and Bi's in Bi₂Se₃ by over half."], "values": {"sites": {"Sn": {"isomer_shift_mm_per_s": 1.94, "quadrupole_splitting_mm_per_s": 0.1, "Vzz_1e21_V_per_m2": -1.24, "asymmetry": 0, "Vzz_axis": "along c (towards a neighbouring La)"}}}, "structure": {"cell": {"a": 5.608, "c": 27.559}, "sites": [["La", "6c", 0, 0, 0.1265], ["La", "6c", 0, 0, 0.3769], ["Mg", "3a", 0, 0, 0], ["Mg", "6c", 0, 0, 0.2553], ["Sn", "3b", 0, 0, 0.5]], "relaxed_in": "r²SCAN", "starting_structure": "a calculated one from the Alexandria database"}, "ground_state": {"method": "r²SCAN", "program": "dft", "energy_above_hull_meV_per_atom": 43, "magnetic_order": "none"}, "notes_on_the_results": {"notes": ["By Löwdin's projections, Sn's valence shell holds 1.43 s and 3.15 p electrons, of which the p orbital along the axis of Vzz holds 1.06 electrons, and the two across it 1.05 each on average. These counts move charge from anions to cations, so they compare only between sites with like neighbours, and to about 0.03 electron. In our tests an imbalance of under 0.2 electron followed the gradient poorly. In a few test crystals an s electron was worth about +3.6 mm/s of shift, and a p electron −0.4."]}, "run_times": {"this_property": ["r²SCAN single point with electric field gradients, 2 runs (8 atoms): 11 s (864 k-points) and 17 s (1,728 k-points) on 16 vCPUs.", "r²SCAN single point (8 atoms, 392 k-points): 21 s on 4 vCPUs (AMD EPYC).", "Together these used 8.9 vCPU-minutes."]}}